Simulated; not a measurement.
{"formula": "La2CoPd3Ge4", "space_group": "P4mm", "property": "Bader charges", "method": {"name": "r²SCAN, with Bader's analysis of the density", "program": "our DFT code", "known_error": "In our tests on over 100 crystals, our DFT code's and VASP's mean charges of an element differed by 0.01 e in the median, and by about 0.3 e at most, in perchlorates, where our DFT code's match a calculation with all the electrons."}, "notes": ["Sites are numbered by element in the order of the structure's list, and are given only where an element's atoms differ by 0.05 e or more.", "A Bader charge is not an oxidation state: in a salt it's usually smaller, and in an alloy it also counts how the atoms share the space.", "Our own script averages the atoms' charges, and gives any maximum of the density on a bond between two like atoms of a non-metal or metalloid to those atoms.", "Electrons between the atoms, as in an electride, count as an atom's unless the density has a maximum there.", "The remaining notes are on the crystal's structure and ground state.", "r²SCAN puts the magnetic metals Cr, Fe and Co too low in energy beside many of their compounds, so one that has been made can seem unstable, most of all where that element is among its competing phases."], "values": {"mean_charges_e": {"La": 1.58, "Co": -0.42, "Pd": -0.68, "Ge": -0.17}, "charges_of_unlike_sites_e": {"Pd1": -0.87, "Pd2": -0.59, "Ge1": -0.21, "Ge2": -0.12, "Ge3": -0.18}, "mean_basin_volumes_Å3": {"La": 21.1, "Co": 14.6, "Pd": 19.7, "Ge": 17.7}}, "structure": {"cell": {"a": 4.339, "c": 9.927}, "sites": [["La", "1a", 0, 0, 0], ["La", "1b", 0.5, 0.5, 0.4883], ["Co", "1a", 0, 0, 0.361], ["Pd", "1b", 0.5, 0.5, 0.1239], ["Pd", "2c", 0.5, 0, 0.7397], ["Ge", "1a", 0, 0, 0.5975], ["Ge", "1b", 0.5, 0.5, 0.8715], ["Ge", "2c", 0.5, 0, 0.2562]], "relaxed_in": "r²SCAN", "starting_structure": "a calculated one, made by putting other elements into a structure from the Materials Project or the Crystallography Open Database and relaxing it with the learned potential PET-OMat"}, "ground_state": {"method": "r²SCAN", "program": "our DFT code", "energy_above_hull_meV_per_atom": 16, "magnetic_order": "none"}, "run_times": {"this_property": ["Our DFT code, r²SCAN single point with Bader charges (10 atoms, 486 k-points): 57 s on 4 vCPUs (AMD EPYC)."]}}